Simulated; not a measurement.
{"formula": "Ca2VO4Cl", "space_group": "Pbcm", "property": "point defect", "of": {"defect": "Cl on O's site", "site": ["O", "8e", 0.464, 0.231, 0.624]}, "method": {"name": "HSE06 supercell at one k-point, with the atoms held where r²SCAN left them after a search in PBEsol, and corrected for its size", "program": "VASP 6.6.1, with our DFT code for the band gap and the permittivities, and pydefect 0.10.1 for the correction"}, "notes": ["Charges from +1 to −1 were calculated, in a supercell of 64 atoms whose images lie 9.5 Å apart. There, at one mean-value k-point, away from Γ, VASP relaxed eleven defect structures with PBEsol, and then, with r²SCAN, the best at each charge that the defect held. A relaxation stops, often at its first step in the second functional, once it is predicted to gain under 4 meV more in the first or 8 meV in the second, and that gain is counted. One that runs out of steps may have up to 50 meV left. The size correction (after Kumagai and Oba) uses a static permittivity of 8.7 to 11.1 by axis. Of two sites it is on the one that is lowest at a charge of +1, by 0.25 eV in PBEsol. Its other charges were started only there, and on another site its levels may differ.", "Only the nearest neighbours are listed, so longer bonds may be left out.", "In such a compound of V, HSE06's gap may be too wide as well as too narrow, and the levels' depths err with it.", "The remaining notes are on the crystal's structure and ground state.", "In our tests on thirteen oxides of pentavalent V, the gap in r²SCAN was from 13% narrower than the measured one to 30% wider, and more often wider."], "caution": "Some of these results are doubtful; see the notes after them.", "structure": {"cell": {"a": 6.291, "b": 7.13, "c": 11.036}, "sites": [["Ca", "4c", 0.1207, 0.25, 0], ["Ca", "4d", 0.3603, 0.528, 0.25], ["V", "4c", 0.6258, 0.25, 0], ["O", "8e", 0.2107, 0.5651, 0.0286], ["O", "8e", 0.464, 0.231, 0.624], ["Cl", "4d", 0.0146, 0.808, 0.25]], "relaxed_in": "r²SCAN", "starting_structure": "a measured one from the Crystallography Open Database"}, "values": {"host_band_gap_eV": 4.93, "stable_charges": [1, 0], "transition_levels": [{"charges": "+1/0", "above_valence_band_eV": 2.78, "below_conduction_band_eV": 2.15}]}, "ground_state": {"method": "r²SCAN", "program": "our DFT code", "energy_above_hull_meV_per_atom": 0, "magnetic_order": "none"}, "notes_on_the_results": {"notes": ["VASP then ran HSE06 on three of the defect's structures and on the perfect cell, with the atoms held. Those are the states that were stable in r²SCAN or might become so, and the hybrid hasn't tested any other charge. The valence-band top is the perfect cell's highest level, moved by r²SCAN's step from its k-point to the true top, and the gap of 4.9 eV is HSE06's by our DFT code.", "As the Fermi level rises through the gap, the defect's charge goes from +1 to 0. (+1/0) lies 2.78 eV above the valence-band top and 2.15 eV below the conduction-band bottom. No negative state was found to be stable in the gap (though the crossing (0/−1) lies only 0.41 eV inside the conduction band).", "Counting from the valence-band top, the study from r²SCAN's energies, in the same gap, has (+1/0) at 3.04 eV; (0/−1) at 4.88 eV.", "At a charge of +1, it has 1 V at 2.21 Å, 3 Ca at 2.67 to 2.74 Å and 1 O at 2.69 Å, where O had 1 V at 1.71 Å, 3 Ca at 2.40 to 2.56 Å and 1 O at 2.78 Å, and lies 0.4 Å off the site. At a charge of 0, with one unpaired electron and 96% of the atoms' spin on one V, it has 1 V at 2.32 Å, 3 Ca at 2.66 to 2.75 Å and 1 O at 2.73 Å, where O had 1 V at 1.71 Å, 3 Ca at 2.40 to 2.56 Å and 1 O at 2.78 Å, and lies 0.7 Å off the site.", "At a charge of −1, HSE06 leaves a force of 1.4 eV/Å, net of any in the perfect cell, on an atom of a localised state that misses being stable by 0.41 eV, so that state might gain up to some tenths of an eV by relaxing."], "on_the_method": {"known_error": "This sort of defect wasn't checked systematically, but donors' levels deeper than 0.1 eV were 0.3 eV from measured ones on average, and anion vacancies' 0.5 eV."}}, "run_times": {"this_property": ["Our DFT code, r²SCAN single point (32 atoms, 24 k-points): 44 s on 4 vCPUs (Intel Xeon).", "Our DFT code, HSE06 single point with band energies (32 atoms, 12 k-points, bands at 1 k-point): 3.4 min on 16 vCPUs (Intel Xeon).", "Our DFT code, r²SCAN single point with band energies (32 atoms, 54 k-points, bands at 4 k-points): 11 s on 16 vCPUs (Intel Xeon).", "Our DFT code, r²SCAN DFPT Γ-point phonons, permittivity and Born charges with their ground state (32 atoms, 24 k-points, further k-points of its own for the field's response): 2.1 min on 16 vCPUs (Intel Xeon).", "pydefect, finite-size charge corrections, 12 runs: 2 to 3 s each on 4 vCPUs (AMD EPYC), summing to 31 s.", "Its runs, timed or not, include those on the perfect crystal, and the semilocal search for the defect's structures."]}}